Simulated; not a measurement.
{"formula": "Y2Cu2O2SeS", "space_group": "P4mm", "property": "band gap under pressure", "method": {"name": "r²SCAN, from cells of slightly less and more volume with the shape and atoms relaxed, at 0 K", "program": "dft", "known_error": "In our tests of r²SCAN on nine mostly stiff crystals without moments, the gap's dE/d ln V was on average 1.0 eV from the measured one and its dE/dP 7 meV per GPa, though a soft crystal's error per GPa can be many times that."}, "notes": ["The remaining notes are on the crystal's structure and ground state.", "r²SCAN puts Cu's and Ag's filled d levels too high, so such a compound's gap is typically 0.6 to 1.1 eV too narrow, and can close."], "structure": {"cell": {"a": 3.842, "c": 8.544}, "sites": [["Y", "1a", 0, 0, 0], ["Y", "1b", 0.5, 0.5, 0.2635], ["Cu", "2c", 0.5, 0, 0.6544], ["O", "2c", 0.5, 0, 0.1316], ["Se", "1a", 0, 0, 0.46], ["S", "1b", 0.5, 0.5, 0.8146]], "relaxed_in": "r²SCAN", "starting_structure": "a calculated one from the Open Quantum Materials Database"}, "values": {"gap_slope_with_pressure_meV_per_GPa": 51.6, "gap_slope_with_log_volume_eV": -4.79, "least_direct_gap_slope_with_log_volume_eV": -4.79, "hydrostatic_bulk_modulus_GPa": 92.8}, "ground_state": {"method": "r²SCAN", "program": "dft", "energy_above_hull_meV_per_atom": 42, "band_gap_eV": 1.86, "magnetic_order": "none"}, "notes_on_the_results": {"notes": ["With 2% less and more volume (steps of 0.02 in ln V), and the shape and atoms relaxed, the pressure changes by +1.94 and −1.77 GPa, which is a bulk modulus of 92.8 GPa. Each 1% of volume changes a by 0.25% and c by 0.49%.", "The r²SCAN gap changes by +96 meV when squeezed and by −96 meV when stretched, so dE/d ln V is −4.79 eV and dE/dP is 51.6 meV per GPa.", "The gap stays direct, so the least direct gap has nearly the same slope."]}, "run_times": {"this_property": ["r²SCAN relaxation in a fixed cell, 5 runs (8 atoms, 294 k-points): from 20 s (2 steps) to 40 s (5 steps) on 4 vCPUs (AMD EPYC), summing to 2.4 min.", "r²SCAN single point with band energies, 3 runs (8 atoms, 72 k-points, bands at 26 k-points): 10 s each on 4 vCPUs (AMD EPYC), summing to 30 s.", "Together these used 12 vCPU-minutes."]}}